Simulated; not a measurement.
{"formula": "HgMnTe2", "space_group": "R3m", "property": "relaxed structure and formation energy", "method": {"name": "r²SCAN+rVV10", "program": "our DFT code"}, "notes": ["A learned potential took the relaxation's first steps, and DFT finished it. No distortion of lower symmetry was looked for, except any that an order of spins or orbitals brings, so the crystal may be unstable against one.", "The values with spin–orbit coupling rest on a further run, with no atom moved and the spins started along c. All the others leave it out. In our tests on six compounds, our DFT code and VASP differed by 0.01 eV per atom on average in the coupling's effect on the formation energy.", "The hull is built from a list of measured and predicted phases of these elements, in the same method. Most of those were relaxed by a learned potential and then loosely by DFT, which in a few left the potential's cell as it was.", "In our tests the cohesive energies of 22 transition metals missed by 0.4 eV per atom on average, and a compound carries its elements' errors in proportion.", "The states at the Fermi level are averaged over about 0.1 eV.", "A label such as Te1 counts that element's sites, in the structure's order.", "r²SCAN+rVV10 can give a metal moments that are too large, or that the real one lacks, and can choose the wrong order."], "caution": "Some of these results are doubtful; see the notes after them.", "structure": {"cell": {"a": 3.9, "c": 24.53}, "sites": [["Hg", "3a", 0, 0, 0], ["Mn", "3a", 0, 0, 0.1683], ["Te", "3a", 0, 0, 0.5636], ["Te", "3a", 0, 0, 0.7722]], "relaxed_in": "r²SCAN+rVV10", "before_relaxation": {"source": "a calculated one from the Alexandria database", "space_group": "R3m", "cell": {"a": 3.726, "c": 29.318}, "sites": [["Hg", "3a", 0, 0, 0], ["Mn", "3a", 0, 0, 0.167], ["Te", "3a", 0, 0, 0.5544], ["Te", "3a", 0, 0, 0.7795]]}}, "values": {"formation_energy_eV_per_atom": -0.261, "energy_above_hull_meV_per_atom": 103, "cohesive_energy_eV_per_atom": 2.56, "band_gap_eV": 0.0, "states_at_fermi_level_per_eV_per_atom": 0.4, "unenhanced_sommerfeld_coefficient_mJ_per_K2_per_mol_of_atoms": 0.94, "density_g_per_cm3": 7.87, "volume_Å3_per_atom": 26.93, "magnetic_order": "ferromagnetic", "kind_of_order_is_decided_in_this_method": true, "net_moment_μB_per_formula_unit": 3.19, "formation_energy_with_spin_orbit_eV_per_atom": -0.249, "band_gap_with_spin_orbit_eV": 0.0, "states_at_fermi_level_with_spin_orbit_per_eV_per_atom": 0.39, "dimensions_of_bonding": 3, "is_polar": true, "nearest_neighbours_Å": {"Mn–Te": 2.72, "Hg–Te": 3.38}, "neighbours": {"Hg": "6 Te (3 at 3.38 and 3 at 3.43 Å) [distorted HgTe₆ trigonal prism]", "Mn": "6 Te (3 at 2.72 and 3 at 2.73 Å) [MnTe₆ octahedron]", "Te1": "3 Mn at 2.72 Å and 3 Hg at 3.38 Å", "Te2": "3 Mn at 2.73 Å and 3 Hg at 3.43 Å"}, "shortest_distances_of_other_pairs_Å": {"Hg–Hg": 3.9, "Mn–Mn": 3.9}, "lowest_mixture_of_other_formulas": [{"formula": "HgTe", "space_group": "F-43m", "share_of_atoms": 0.5, "formation_energy_eV_per_atom": -0.161, "structure_is_from": "the Materials Project"}, {"formula": "MnTe", "space_group": "P4/nmm", "share_of_atoms": 0.5, "formation_energy_eV_per_atom": -0.568, "structure_is_from": "our own calculations"}], "energy_above_that_mixture_meV_per_atom": 103}, "notes_on_the_results": {"notes": ["The crystal's relaxation moved far from the starting structure.", "Through its 6 Te, Hg shares a face with 1 Mn, edges with 6 Hg and 3 Mn, and corners with 9 Mn. Through its 6 Te, Mn shares a face with 1 Hg, edges with 3 Hg and 6 Mn, and corners with 9 Hg.", "The crystal's strongest bonds, judged by their lengths, formed layers before its relaxation, and now form a three-dimensional network. A bond that joins them, Hg–Te, has shortened from 3.93 to 3.38 Å.", "The formation energy is relative to solid Hg, antiferromagnetic δ-Mn (lower in r²SCAN+rVV10 than its usual form) and trigonal Te.", "Another structure of this formula, one built by analogy with a form of CdMnTe₂, in space group R3m too but with its atoms arranged differently, lies 80 meV per atom below the crystal. That structure has a formation energy of −0.341 eV per atom and 33.1 Å³ per atom, and is listed with 4 atoms in its primitive cell. On its own mesh of k-points, that structure's gap is 0.7 eV in r²SCAN+rVV10 (a full calculation may find another magnetic order, and a gap that differs by about 1 eV).", "The MnTe in the mixture lies 12 meV per atom below its usual form, which is in space group P6_3/mmc (COD 1537607)."], "on_the_method": {"known_error": "On compounds with a large volume per atom in our tests, it missed measured formation enthalpies by 0.06 eV per atom and volumes by 1.7% on average. Its competing phases and elements may have used any of our builds. Put on one zero, their energies agreed within 0.13 meV per atom in nine of ten, but about one magnetic run in fifty ended in another state."}}, "run_times": {"relaxation_and_ground_state": ["The learned potential PET-OMat, first guess at the structure, which DFT may not use (4 atoms): 8 s on 4 vCPUs (AMD EPYC).", "Our DFT code, r²SCAN+rVV10 single point, 7 runs (spin-polarised): from 10 s (4 atoms, 100 k-points) to 25 s (8 atoms, 200 k-points, light settings) on 4 vCPUs (Intel Xeon), summing to 2.3 min.", "Our DFT code, r²SCAN+rVV10 single point, 6 runs (spin-polarised, light settings): from 11 s (8 atoms, 256 k-points) to 30 s (16 atoms, 128 k-points) on 16 vCPUs (Intel Xeon), summing to 2.0 min.", "Our DFT code, r²SCAN+rVV10 relaxation, 11 runs (spin-polarised): from 9 s (4 atoms, 432 k-points, 2 steps) to 1.7 min (4 atoms, 2,704 k-points, 5 steps) on 16 vCPUs, summing to 7.7 min.", "Our DFT code, r²SCAN+rVV10 single point with band energies (4 atoms, 2,704 k-points, bands at 276 k-points, spin-polarised): 39 s on 16 vCPUs (Intel Xeon).", "Our DFT code, r²SCAN+rVV10 single point with density of states (4 atoms, 1,350 k-points, spin-polarised): 13 s on 16 vCPUs (AMD EPYC).", "Our DFT code, r²SCAN+rVV10+SOC single point with density of states (4 atoms, 1,350 k-points): 26 s on 16 vCPUs (AMD EPYC).", "Together these used 3.1 vCPU-hours."]}}